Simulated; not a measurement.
{"formula": "La2OSeF2", "space_group": "R-3m", "property": "point defect", "of": {"defect": "F on Se's site"}, "method": {"name": "HSE06 supercell at one k-point, with the atoms held where r²SCAN left them after a search in PBEsol, and corrected for its size", "program": "VASP 6.6.1, with our DFT code for the band gap and the permittivities, and pydefect 0.10.1 for the correction", "known_error": "This sort of defect wasn't checked systematically, but donors' levels deeper than 0.1 eV were 0.3 eV from measured ones on average, and anion vacancies' 0.5 eV."}, "notes": ["Charges from +1 to −1 were calculated, in a supercell of 84 atoms whose images lie 11.0 Å apart. There, at one mean-value k-point, away from Γ, VASP relaxed ten defect structures with PBEsol, and then, with r²SCAN, the best at each charge that the defect held. A relaxation stops, often at its first step in the second functional, once it is predicted to gain under 4 meV more in the first or 8 meV in the second, and that gain is counted. One that runs out of steps may have up to 50 meV left. The size correction (after Kumagai and Oba) uses a static permittivity of 15.7 to 15.9 by axis.", "Only the nearest neighbours are listed, so longer bonds may be left out.", "The remaining notes are on the crystal's structure and ground state.", "The gap in r²SCAN is typically 20 to 30% too narrow, by our tests."], "caution": "Some of these results are doubtful; see the notes after them.", "values": {"host_band_gap_eV": 3.76, "stable_charges": null, "transition_levels": [{"charges": "+1/0", "above_valence_band_eV": null, "below_conduction_band_eV": null}]}, "structure": {"cell": {"a": 4.154, "c": 44.643}, "sites": [["La", "6c", 0, 0, 0.1332], ["La", "6c", 0, 0, 0.2934], ["O", "6c", 0, 0, 0.1862], ["Se", "6c", 0, 0, 0.4207], ["F", "6c", 0, 0, 0.0358], ["F", "6c", 0, 0, 0.348]], "relaxed_in": "r²SCAN", "starting_structure": "a calculated one from the Open Quantum Materials Database"}, "ground_state": {"method": "r²SCAN", "program": "our DFT code", "energy_above_hull_meV_per_atom": 16, "magnetic_order": "none"}, "notes_on_the_results": {"notes": ["VASP then ran HSE06 on three of the defect's structures and on the perfect cell, with the atoms held. Those are the states that were stable in r²SCAN or might become so, and the hybrid hasn't tested any other charge. The valence-band top is the perfect cell's highest level, moved by r²SCAN's step from its k-point to the true top, and the gap of 3.8 eV is HSE06's by our DFT code.", "The study in r²SCAN has these doubts. At a charge of 0 the electron settles on La, whose empty 4f levels r²SCAN puts too low, so that charge's energy and levels aren't settled. The hybrid ran only on its structures, so a level beside a charge of 0 isn't settled here either.", "As the Fermi level rises through the gap, the defect's charge seems to go from +1 to 0. (+1/0) isn't settled: at a charge of 0, the study in r²SCAN, with self-interaction taken out, traps its electron, and the hybrid binds it less than that study does, and by under 0.6 eV if at all, on a structure from that study. It isn't known whether the defect can turn negative.", "Counting from the valence-band top, the study from r²SCAN's energies, in the same gap, has (+1/0) at 3.03 eV. That study's energy at a charge of 0 isn't plain r²SCAN's, whose self-interaction tends to spread a carrier. The trapped electron's energy is taken from its orbital, as calculated in the same structure without that carrier. Not all of that study's levels are settled.", "At a charge of +1, it has 3 La at 2.60 Å and 3 O at 2.98 Å, where Se had 6 La at 3.15 to 3.20 Å, 4 F at 3.24 to 3.32 Å and 3 O at 3.59 Å (of which 3 La are now 3.98 Å away and 4 F are now 3.66 to 4.12 Å away), and lies 0.9 Å off the site.", "With self-interaction taken out, the study in r²SCAN traps an electron 0.73 eV from the conduction-band bottom, at a charge of 0. Methods can differ by half an eV or more on such a carrier, even on one structure.", "Much of the conduction-band bottom lies on La, whose 4f levels r²SCAN misplaces, so the defect's levels are less sure than usual. At a charge of −1 the extra electrons spread widely from each of the search's usual starting structures that settled in PBEsol, whose conduction band lies too low. A DX centre isn't ruled out.", "These further numbers aren't settled. A state at a charge of 0 isn't counted, since a carrier is bound less than in r²SCAN with its self-interaction taken out. If it is counted, then by HSE06's own states, at +1 and 0, (+1/0) lies 0.42 eV below the conduction-band bottom.", "No starting structure put a second electron into the first one's distortion, so a state with two may lie lower than any here, which would deepen its level or add one.", "HSE06 often makes so wide a gap too narrow, by a few tenths of an eV or, in the widest, by over 2 eV, so levels may lie further from one edge or both than is given, and one just inside the true gap may be missed.", "The remaining notes are on the crystal's structure and ground state.", "The crystal lies 16 meV per atom above another structure of this formula, one from OQMD in space group P6_3/m."]}, "run_times": {"this_property": ["Our DFT code, r²SCAN single point (12 atoms, 49 k-points): 5 s on 4 vCPUs (AMD EPYC).", "Our DFT code, HSE06 single point with band energies (12 atoms, 25 k-points, bands at 3 k-points): 45 s on 16 vCPUs (AMD EPYC).", "Our DFT code, r²SCAN single point with band energies (12 atoms, 100 k-points, bands at 4 k-points): 11 s on 4 vCPUs (AMD EPYC).", "Our DFT code, r²SCAN DFPT Γ-point phonons, permittivity and Born charges with their ground state (12 atoms, 49 k-points, further k-points of its own for the field's response): 29 s on 16 vCPUs (AMD EPYC).", "pydefect, finite-size charge corrections, 16 runs: 2 to 3 s each on 4 vCPUs, summing to 36 s.", "Its runs, timed or not, include those on the perfect crystal, and the semilocal search for the defect's structures."]}}